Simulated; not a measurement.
{"series": "MoSiGeN₄ (N–Ge–N–Mo–N–Si–N from the bottom) on one layer, parallel, on a common lattice", "what_changes": "the lower layer", "about": "These values are gathered from the members' own records, and the series may have further members that aren't given here. A pair of members is compared in the methods that have both. The methods disagree on it if two put it in opposite orders, each by more than any stated margin, and it's otherwise too close to tell if one is within that margin. Signs are counted likewise. A percentage is null where the mean size is within the margin. Agreement between methods doesn't show that they're right.", "quantities": [{"quantity": "the size of the change in the potential's step between the two hollow stackings, in mV", "methods_and_checks": ["Plane-wave PAW DFT in VASP, for free-standing layers with static nuclei, each in its method's own structure. Any values in HSE06 or the RPA are instead single points on the r²SCAN+rVV10 structures. Each layer's type of structure is assumed, and it may never have been made in that form. r²SCAN+rVV10's steps are 10% off measured ones in bilayers and 20% in thicker stacks, for BN and dichalcogenides. It puts MoS₂'s above those of WS₂, MoSe₂ and WSe₂, where the one study of all four puts it lowest. Barriers, binding energies and gaps weren't checked against measurements, and the one wall's width that was is 51% too large. "], "members": [{"member": "MoSiGeN₄ (N–Si–N–Mo–N–Ge–N from the bottom)", "r²SCAN+rVV10": 179.4, "LDA": 179.9, "HSE06-D3(BJ)": 180.2}, {"member": "MoSi₂N₄", "r²SCAN+rVV10": 223.5, "LDA": 228.1, "HSE06-D3(BJ)": 220.7}, {"member": "WSi₂N₄", "r²SCAN+rVV10": 223.8, "LDA": 232.5, "HSE06-D3(BJ)": 221.1}], "agreement": {"margin": 1.0, "all methods": {"on_each_member's_sign": {"agree": 3, "disagree": 0}, "on_each_pair's_order": {"agree": 2, "disagree": 0, "too_close_to_tell": 1}}, "LDA against r²SCAN+rVV10": {"on_each_member's_sign": {"agree": 3, "disagree": 0}, "on_each_pair's_order": {"agree": 2, "disagree": 0, "too_close_to_tell": 1}, "mean_difference": 4.6, "mean_absolute_difference_as_percent_of_the_mean_size": 2.2, "mean_absolute_difference_in_changes_between_members_as_percent_of_their_mean_size": 18.5}, "HSE06-D3(BJ) against r²SCAN+rVV10": {"on_each_member's_sign": {"agree": 3, "disagree": 0}, "on_each_pair's_order": {"agree": 2, "disagree": 0, "too_close_to_tell": 1}, "mean_difference": -1.57, "mean_absolute_difference_as_percent_of_the_mean_size": 1.0, "mean_absolute_difference_in_changes_between_members_as_percent_of_their_mean_size": 8.1}}}, {"quantity": "the barrier to sliding out of the lower hollow, in meV per cell"}, {"quantity": "the binding energy, in meV/Å²"}, {"quantity": "the spacing in the lower hollow, in Å", "methods_and_checks": ["Plane-wave PAW DFT in VASP, for free-standing layers with static nuclei, each in its method's own structure. Any values in HSE06 or the RPA are instead single points on the r²SCAN+rVV10 structures. Each layer's type of structure is assumed, and it may never have been made in that form. r²SCAN+rVV10's steps are 10% off measured ones in bilayers and 20% in thicker stacks, for BN and dichalcogenides. It puts MoS₂'s above those of WS₂, MoSe₂ and WSe₂, where the one study of all four puts it lowest. Barriers, binding energies and gaps weren't checked against measurements, and the one wall's width that was is 51% too large. "], "members": [{"member": "MoSiGeN₄ (N–Si–N–Mo–N–Ge–N from the bottom)", "r²SCAN+rVV10": 2.852, "LDA": 2.857}, {"member": "MoSi₂N₄", "r²SCAN+rVV10": 2.905, "LDA": 2.904}, {"member": "WSi₂N₄", "r²SCAN+rVV10": 2.908, "LDA": 2.903}], "agreement": {"margin": 0.005, "all methods": {"on_each_member's_sign": {"agree": 3, "disagree": 0}, "on_each_pair's_order": {"agree": 2, "disagree": 0, "too_close_to_tell": 1}}, "LDA against r²SCAN+rVV10": {"on_each_member's_sign": {"agree": 3, "disagree": 0}, "on_each_pair's_order": {"agree": 2, "disagree": 0, "too_close_to_tell": 1}, "mean_difference": -0.000333, "mean_absolute_difference_as_percent_of_the_mean_size": 0.1, "mean_absolute_difference_in_changes_between_members_as_percent_of_their_mean_size": 17.9}}}, {"quantity": "the gap in the hollow that is lower in r²SCAN+rVV10, in eV", "methods_and_checks": ["Plane-wave PAW DFT in VASP, for free-standing layers with static nuclei, each in its method's own structure. Any values in HSE06 or the RPA are instead single points on the r²SCAN+rVV10 structures. Each layer's type of structure is assumed, and it may never have been made in that form. r²SCAN+rVV10's steps are 10% off measured ones in bilayers and 20% in thicker stacks, for BN and dichalcogenides. It puts MoS₂'s above those of WS₂, MoSe₂ and WSe₂, where the one study of all four puts it lowest. Barriers, binding energies and gaps weren't checked against measurements, and the one wall's width that was is 51% too large. "], "members": [{"member": "MoSiGeN₄ (N–Si–N–Mo–N–Ge–N from the bottom)", "r²SCAN+rVV10": 1.309, "LDA": 1.172, "HSE06": 1.728}, {"member": "MoSi₂N₄", "r²SCAN+rVV10": 0.989, "LDA": 0.839, "HSE06": 1.429}, {"member": "WSi₂N₄", "r²SCAN+rVV10": 0.74, "LDA": 0.625, "HSE06": 1.11}], "agreement": {"margin": 0.02, "all methods": {"on_each_member's_sign": {"agree": 3, "disagree": 0}, "on_each_pair's_order": {"agree": 3, "disagree": 0}}, "LDA against r²SCAN+rVV10": {"on_each_member's_sign": {"agree": 3, "disagree": 0}, "on_each_pair's_order": {"agree": 3, "disagree": 0}, "mean_difference": -0.134, "mean_absolute_difference_as_percent_of_the_mean_size": 13.2, "mean_absolute_difference_in_changes_between_members_as_percent_of_their_mean_size": 6.2}, "HSE06 against r²SCAN+rVV10": {"on_each_member's_sign": {"agree": 3, "disagree": 0}, "on_each_pair's_order": {"agree": 3, "disagree": 0}, "mean_difference": 0.41, "mean_absolute_difference_as_percent_of_the_mean_size": 40.5, "mean_absolute_difference_in_changes_between_members_as_percent_of_their_mean_size": 12.3}}}]}